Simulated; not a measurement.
{"formula": "LiTaO3", "space_group": "R3c", "property": "point defect", "of": {"defect": "Mg on Li's site"}, "method": {"name": "HSE06 supercell at one k-point, with the atoms relaxed from where r²SCAN left them after a search in PBEsol, and corrected for its size, with r²SCAN's changes of energy in a larger supercell of 190 atoms", "program": "VASP 6.6.1, with our DFT code for the band gap and the permittivities, and pydefect 0.10.1 for the correction", "known_error": "Twenty donors' levels were 0.13 eV from measured ones on average, but the eight deeper than 0.1 eV were 0.3 off and the worst 1.2; those tests had no larger supercell and no relaxation in the hybrid."}, "notes": ["Charges from +1 to −1 were calculated, in a supercell of 80 atoms whose images lie 10.3 Å apart. There, at one mean-value k-point, away from Γ, VASP relaxed ten defect structures with PBEsol, and then, with r²SCAN, the best at each charge that the defect held. A relaxation stops, often at its first step in the second functional, once it is predicted to gain under 4 meV more in the first or 8 meV in the second, and that gain is counted. One that runs out of steps may have up to 50 meV left. The size correction (after Kumagai and Oba) uses a static permittivity of 33 to 39 by axis.", "Only the nearest neighbours are listed, so longer bonds may be left out.", "In such a compound of Ta, HSE06's gap may be too wide as well as too narrow, and the levels' depths err with it.", "The remaining notes are on the crystal's structure and ground state.", "In a wide-gap oxide of Ti, V, Nb, Ta, Mo or W, the gap in r²SCAN is typically 0 to 15% below the measured edge of absorption, by our tests.", "With spin–orbit coupling a gap in r²SCAN is usually too narrow, so it needn't be nearer the real one than the gap without."], "caution": "Some of these results are doubtful; see the notes after them.", "values": {"host_band_gap_eV": 5.41, "stable_charges": null, "transition_levels": [{"charges": "+1/0", "above_valence_band_eV": null, "below_conduction_band_eV": null}]}, "structure": {"cell": {"a": 5.136, "c": 13.8}, "sites": [["Li", "6a", 0, 0, 0], ["Ta", "6a", 0, 0, 0.2168], ["O", "18b", 0.0471, 0.3437, 0.2856]], "relaxed_in": "r²SCAN", "starting_structure": "a measured one from the Crystallography Open Database"}, "ground_state": {"method": "r²SCAN", "program": "our DFT code", "energy_above_hull_meV_per_atom": 0, "magnetic_order": "none"}, "notes_on_the_results": {"notes": ["VASP then relaxed the perfect cell and two of the defect's structures in HSE06, on the same lattice. The perfect cell's atoms moved by up to 0.02 Å, which gained 0.08 eV, and the defect's structures were given the same moves beforehand. The valence-band top is the perfect cell's highest level, moved by r²SCAN's step from its k-point to the true top. The gap of 5.41 eV is HSE06's by our DFT code on r²SCAN's structure, plus the 0.02 eV by which relaxing widened it at the cell's k-point. These values leave out spin–orbit coupling, which narrows the ground state's gap by 0.13 eV.", "The study in r²SCAN has these doubts. An electron traps itself beside it by 0.26 eV, and in the perfect crystal by perhaps 0.17 eV, so the defect hardly binds it, and the energy and levels at a charge of 0 aren't counted. The hybrid started only from its structures, so a level beside a charge of 0 isn't settled here either.", "A carrier is widely spread in the hybrid. In so small a cell its exchange with itself and the size correction then make its level too deep, so that isn't settled.", "With r²SCAN, VASP also relaxed the states that are stable or nearly so in a larger supercell, of 190 atoms whose images lie 13.7 Å apart, and corrected them likewise. That changed their energies by −0.01 eV at +1 and −0.07 eV at 0. HSE06 wasn't run in that cell, and its energies at those charges are given the same changes.", "As the Fermi level rises through the gap, the defect's charge seems to go from +1 to 0. (+1/0) isn't settled, and came out 5.06 eV above the valence-band top and 0.35 eV below the conduction-band bottom. No negative state was found to be stable in the gap (but no starting structure put a second electron into the first one's distortion).", "Counting from the valence-band top, the study from r²SCAN's energies, in HSE06's gap of 5.39 eV on r²SCAN's structure, has (+1/0) at 5.12 eV. That study's energy at a charge of 0 isn't plain r²SCAN's, whose self-interaction tends to spread a carrier. The trapped electron's energy is taken from its orbital, as calculated in the same structure without that carrier. Not all of that study's levels are settled.", "At a charge of +1, it has 6 O at 2.04 to 2.17 Å, where Li had 6 O at 2.05 to 2.28 Å. At a charge of 0, with one unpaired electron and 84% of the atoms' spin on eight Ta, it has 6 O at 2.03 to 2.19 Å, where Li had 6 O at 2.05 to 2.28 Å.", "The defect's own relaxation in HSE06 gained 0.01 eV at +1 and 0.31 eV at 0. At a charge of 0 a carrier has a wide orbital, which in so small a cell gains up to 0.16 eV too much by exchange with itself, so it may be bound that much less.", "The following capture's numbers are only for information, and aren't settled, since its level isn't. At a charge of 0 the defect can capture a hole from the valence-band top, which frees 5.06 eV. The atoms then move, by 1.7 amu^½ Å in mass-weighted distance, and give 0.44 eV to phonons, so the emission peaks at 4.62 eV. Of that relaxation, 0.26 eV is the correction for the cell's size, mostly for the ions' polarisation beyond it. The motion and its forces are only those within the cell. By the forces that set off that motion, the phonons' mean energy is 52 meV, and so the Huang–Rhys factor is 8.5. That makes the band 0.35 eV wide at half its height in the cold, and 0.41 eV at 300 K. The two states' parabolas cross 12.2 eV up, which is the classical barrier to capture without light. Any error in HSE06's gap passes into these energies.", "The remaining notes are on the crystal's structure and ground state.", "Learned potentials relaxed some other structures of this formula and put them higher, and DFT didn't calculate them, so one may still be lower."]}, "run_times": {"this_property": ["Our DFT code, r²SCAN single point (10 atoms, 108 k-points): 4 s on 4 vCPUs (Intel Xeon 6975P-C).", "Our DFT code, HSE06 single point with band energies (10 atoms, 4×4×4 k-mesh, bands at 3 k-points): 14 s on 16 vCPUs (Intel Xeon).", "Our DFT code, r²SCAN single point with band energies (10 atoms, 6×6×6 k-mesh, bands at 4 k-points): 6 s on 4 vCPUs (AMD EPYC 9R45).", "Our DFT code, r²SCAN DFPT Γ-point phonons, permittivity and Born charges with their ground state (10 atoms, 108 k-points, 108-point k-mesh for the density and further k-points of its own for the field's response): 42 s on 4 vCPUs (Intel Xeon Platinum 8259CL).", "pydefect, finite-size charge corrections, 20 runs: 2 to 3 s each on 4 vCPUs, summing to 42 s.", "Its runs, timed or not, include those on the perfect crystal, and the semilocal search for the defect's structures."]}}